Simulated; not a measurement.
{"material": "amorphous SiO₂/largely crystalline HfO₂ with an oxide layer of 75% Al and 25% Te", "family": "dipole layers between amorphous silica and largely crystalline hafnia", "design": {"dopant": "Al", "codopant": "Te", "share": 25}, "added_cations_1e14_per_cm2": {"Al": 5.44, "Te": 1.81}, "method": "Learned potentials made this structure. NEP89 quenched the two films, and PET-MAD relaxed them, and then, with every mass set to 25 u, melted the middle of the stack at 5000 K, held it at 3200 K for 4.5 ps, cooled it to 1400 K in 9 ps and then to 100 K, and relaxed it. r²SCAN at 500 eV (PAW, Γ point, dipole correction) then relaxed it for up to 12 steps, towards 0.12 eV/Å. Atoms tagged 0 stayed where the potentials put them, and those tagged 2 moved as one body. The undoped stacks' and crystalline oxides' values were calculated beforehand in the DFT code, with the same PAW files. A threshold shift is the vacuum step of a blank, which is the same stack with a layer of HfO₂, less this stack's.", "check_against_measurements": "This method missed its check: for six elements, differences between mean shifts were 0.32 V off, where 0.25 was allowed and predicting no change gives 0.44. That supports a large change's direction, and not its size. The other quantities are unchecked. Measured with Al alone, in other stacks: +40 mV for each 10¹⁴/cm² (Suarez-Segovia et al., IEEE Electron Device Letters), and +0.12 V for 0.56 nm of its oxide (Zheng et al., IEEE Transactions on Electron Devices, 2022). No measured shift was compared for Te.", "limits": "There is no silicon channel, gate metal or fixed charge, and the layer was put at the interface by hand. The potentials have no explicit long-range electrostatics. PET-MAD's energies favour large dipoles more than r²SCAN's do, so it probably exaggerates differences between layers. The slab's free faces can set its gap. The melt's height is fixed by an assumed volume for each oxide, which the added thickness mostly repeats.", "note": "This is one small glass. Its step scatters from glass to glass by 0.6 to 1.2 V, depending on the layer, so only the mean of many is a prediction. A state's shares are as the DFT code divides it among the atoms, and another division would give other shares.", "zero_of_the_shifts": "The blank only adds HfO₂ to HfO₂, which should shift nothing, yet its vacuum step lies 0.26 ± 0.05 V from that of the stack with no layer, for an unknown cause. So the zero of these shifts is unsure by about that much, and those from the blank were mostly more negative than the measured ones. This layer's mean shift is negative from the blank and positive from the stack with no layer, so the calculation doesn't show which way it moves a threshold.", "threshold_shift_of_all_cells_V": {"mean": -0.056, "standard_error": 0.079, "cells": 127, "mean_from_the_stack_with_no_layer": 0.21}, "r2SCAN": {"vacuum_step_hafnia_less_silica_eV": -0.977, "slab_gap_eV": 3.005, "highest_filled_state_shares": {"Si": 0.0, "O": 0.95, "Hf": 0.05, "Al": 0.0, "Te": 0.0}, "lowest_empty_state_shares": {"Si": 0.02, "O": 0.43, "Hf": 0.04, "Al": 0.0, "Te": 0.5}, "threshold_shift_V": -0.549, "largest_force_left_eV_per_angstrom": 0.097, "dopants": {"Al": {"effective_coordination_number": 4.11, "oxygen_bond_angstrom": 1.778, "share_of_its_oxygens_on_Si": 0.47, "share_of_its_oxygens_on_Hf": 0.47}, "Te": {"effective_coordination_number": 3.45, "oxygen_bond_angstrom": 1.933, "share_of_its_oxygens_on_Si": 0.67, "share_of_its_oxygens_on_Hf": 0.17}}, "Si_O_Si_bridges": 39, "oxygens_on_one_Si": 18, "O_O_bonds": 0}, "structure_from_the_learned_potentials": {"cell_angstrom": [10.5, 10.5, 29.0], "elements": "Si Si O O Si O Si O Si Si O O O O O O Si O O Si O O Si O O O O O Si O O O O Si O O Si Si O O Si O Si Si O O Si Si O O O O O O Si O O O O O O O Si O O Si O Si Si O O Si O O O Hf Hf O Hf Hf O Hf Hf O O O O O O Hf O O O O O O O O O Hf Hf O O O Hf Hf O O O Hf O O O O Hf O Hf O O Hf Hf O Hf Hf Hf Hf O O O O O Hf O Hf O O O O O Hf O O O Hf Al Al Al O O O Al O O O Al O Al O O Te O Te O O O", "tags": "101011110001111000100001101100000001100111100011101010011100011000010001112212221112122122111221222121121112122221211122121121211122221121211122111111111111111111111", "positions_angstrom": [[0.168, 3.256, 12.131], [3.743, 7.962, 6.251], [4.938, 5.162, 16.237], [6.683, 7.696, 8.146], [8.533, 4.716, 13.749], [1.18, 7.808, 9.608], [7.822, 9.598, 10.987], [2.717, 5.636, 9.316], [7.82, 4.75, 7.304], [2.595, 2.684, 7.58], [5.491, 1.182, 6.417], [9.167, 3.745, 12.594], [5.58, 7.176, 13.073], [6.113, 2.81, 12.212], [6.677, 9.614, 9.818], [7.615, 5.301, 8.822], [2.109, 6.927, 8.56], [10.08, 1.79, 8.416], [6.352, 6.582, 10.639], [6.416, 6.373, 9.03], [4.412, 10.348, 8.379], [3.906, 3.559, 7.899], [4.159, 0.345, 6.843], [1.158, 8.535, 12.737], [7.504, 8.451, 12.092], [9.396, 4.462, 7.14], [3.547, 2.405, 12.481], [4.645, 0.412, 10.858], [6.806, 7.455, 6.534], [1.114, 6.364, 7.428], [6.284, 1.548, 8.913], [2.072, 2.208, 9.016], [2.573, 7.153, 5.398], [4.028, 4.717, 9.02], [5.128, 5.672, 8.367], [0.195, 2.197, 10.876], [10.45, 8.928, 9.404], [6.64, 1.864, 7.348], [7.368, 5.939, 6.278], [0.786, 2.462, 13.36], [9.307, 0.7, 14.897], [1.062, 4.588, 11.777], [1.37, 9.672, 13.864], [9.496, 8.738, 6.606], [3.752, 9.564, 5.95], [1.523, 3.654, 6.907], [4.704, 3.497, 11.968], [0.693, 1.488, 9.523], [4.447, 4.075, 10.477], [0.493, 5.216, 5.211], [7.934, 5.967, 12.842], [6.892, 3.44, 7.071], [6.222, 1.597, 16.003], [9.544, 8.254, 8.167], [1.056, 6.641, 5.836], [9.312, 9.103, 10.52], [2.545, 0.226, 13.29], [0.788, 10.341, 9.455], [3.296, 7.754, 7.815], [2.926, 1.389, 6.689], [8.011, 1.134, 6.95], [0.026, 0.041, 14.073], [10.458, 1.97, 17.515], [10.473, 7.84, 5.653], [5.292, 7.533, 5.918], [9.605, 1.288, 6.922], [10.063, 10.273, 6.541], [5.517, 0.227, 9.526], [0.107, 3.94, 6.203], [7.954, 8.522, 6.064], [10.096, 2.412, 5.814], [6.901, 6.977, 12.123], [10.209, 3.419, 18.177], [5.806, 9.176, 20.112], [1.932, 4.061, 21.972], [8.652, 0.56, 23.354], [4.152, 2.669, 19.618], [4.65, 7.566, 21.779], [3.405, 0.562, 23.364], [6.066, 2.312, 22.254], [5.384, 0.536, 13.592], [6.965, 7.568, 19.542], [7.04, 10.224, 16.854], [9.903, 4.065, 21.768], [6.012, 2.72, 20.079], [9.902, 0.563, 21.772], [4.701, 2.316, 23.73], [3.761, 0.656, 19.205], [4.651, 0.566, 21.776], [0.819, 5.812, 22.254], [7.341, 4.16, 14.691], [7.76, 0.532, 11.635], [10.18, 0.758, 18.611], [9.9, 7.564, 21.769], [1.931, 7.564, 21.974], [9.826, 1.774, 16.064], [9.949, 2.315, 23.728], [7.509, 9.313, 23.778], [7.508, 5.808, 23.783], [10.148, 7.586, 19.518], [6.066, 9.312, 22.256], [3.07, 6.733, 11.958], [0.828, 9.3, 20.137], [2.258, 2.313, 23.789], [4.573, 9.26, 18.442], [8.579, 0.578, 19.956], [0.769, 5.905, 20.081], [2.26, 9.313, 23.788], [4.967, 9.954, 16.5], [3.404, 7.563, 23.366], [7.181, 0.562, 21.962], [4.651, 4.07, 21.778], [1.931, 0.563, 21.976], [8.558, 8.893, 19.774], [0.818, 2.312, 22.258], [1.733, 2.292, 20.082], [3.721, 5.622, 17.711], [3.268, 4.534, 19.453], [9.95, 9.309, 23.728], [8.655, 7.559, 23.355], [7.671, 4.21, 19.704], [7.508, 2.31, 23.777], [1.748, 0.306, 19.188], [1.247, 4.144, 19.35], [0.817, 9.312, 22.257], [6.254, 3.63, 16.25], [7.181, 4.063, 21.964], [8.607, 6.205, 19.378], [4.264, 3.02, 17.606], [2.176, 3.692, 15.099], [7.178, 7.56, 21.97], [3.404, 4.062, 23.365], [9.95, 5.81, 23.725], [8.654, 4.06, 23.353], [8.588, 2.487, 20.187], [1.631, 6.152, 13.953], [4.701, 5.813, 23.74], [1.928, 4.383, 17.398], [2.258, 5.813, 23.785], [1.038, 5.234, 15.611], [6.591, 8.465, 17.764], [6.253, 5.719, 20.134], [4.703, 9.315, 23.734], [6.064, 5.81, 22.261], [4.849, 0.743, 15.292], [1.663, 8.28, 16.818], [4.038, 0.642, 12.414], [4.315, 7.301, 18.523], [2.36, 6.647, 16.519], [0.21, 7.763, 17.65], [6.95, 1.402, 12.875], [4.483, 4.645, 13.145], [7.309, 0.661, 18.481], [1.802, 9.056, 15.279], [2.779, 2.798, 16.601], [8.614, 9.993, 15.752], [2.387, 2.262, 13.898], [7.259, 4.01, 17.817], [3.398, 1.683, 15.305], [1.107, 6.602, 12.145], [2.52, 9.329, 17.972], [3.976, 6.381, 13.654], [1.602, 1.688, 17.419], [9.743, 5.166, 14.782], [8.195, 1.458, 14.067]]}, "structure_after_r2SCAN": {"cell_angstrom": [10.5, 10.5, 29.0], "elements": "Si Si O O Si O Si O Si Si O O O O O O Si O O Si O O Si O O O O O Si O O O O Si O O Si Si O O Si O Si Si O O Si Si O O O O O O Si O O O O O O O Si O O Si O Si Si O O Si O O O Hf Hf O Hf Hf O Hf Hf O O O O O O Hf O O O O O O O O O Hf Hf O O O Hf Hf O O O Hf O O O O Hf O Hf O O Hf Hf O Hf Hf Hf Hf O O O O O Hf O Hf O O O O O Hf O O O Hf Al Al Al O O O Al O O O Al O Al O O Te O Te O O O", "tags": "101011110001111000100001101100000001100111100011101010011100011000010001112212221112122122111221222121121112122221211122121121211122221121211122111111111111111111111", "positions_angstrom": [[0.17, 3.286, 12.108], [3.743, 7.962, 6.251], [4.973, 5.226, 16.1], [6.683, 7.696, 8.146], [8.529, 4.747, 13.683], [1.194, 7.82, 9.593], [7.832, 9.61, 10.957], [2.712, 5.631, 9.312], [7.82, 4.75, 7.304], [2.595, 2.684, 7.58], [5.491, 1.182, 6.417], [9.166, 3.808, 12.503], [5.545, 7.255, 13.063], [6.151, 2.8, 12.134], [6.693, 9.606, 9.781], [7.615, 5.301, 8.822], [2.109, 6.927, 8.56], [10.08, 1.79, 8.416], [6.347, 6.614, 10.635], [6.416, 6.373, 9.03], [4.412, 10.348, 8.379], [3.906, 3.559, 7.899], [4.159, 0.345, 6.843], [1.278, 8.576, 12.564], [7.473, 8.509, 12.097], [9.396, 4.462, 7.14], [3.569, 2.46, 12.427], [4.663, 0.41, 10.83], [6.806, 7.455, 6.534], [1.114, 6.364, 7.428], [6.284, 1.548, 8.913], [2.072, 2.208, 9.016], [2.573, 7.153, 5.398], [4.028, 4.717, 9.02], [5.128, 5.672, 8.367], [0.208, 2.219, 10.864], [10.454, 8.924, 9.405], [6.64, 1.864, 7.348], [7.368, 5.939, 6.278], [0.755, 2.48, 13.35], [9.355, 0.689, 14.778], [1.117, 4.588, 11.803], [1.401, 9.697, 13.72], [9.496, 8.738, 6.606], [3.752, 9.564, 5.95], [1.523, 3.654, 6.907], [4.758, 3.517, 11.933], [0.693, 1.491, 9.522], [4.473, 4.09, 10.456], [0.493, 5.216, 5.211], [7.906, 6.023, 12.833], [6.892, 3.44, 7.071], [6.241, 1.627, 15.893], [9.544, 8.254, 8.167], [1.056, 6.641, 5.836], [9.313, 9.072, 10.519], [2.548, 0.3, 13.2], [0.777, 10.344, 9.457], [3.296, 7.754, 7.815], [2.926, 1.389, 6.689], [8.011, 1.134, 6.95], [0.021, 0.015, 13.895], [10.516, 1.996, 17.384], [10.473, 7.84, 5.653], [5.292, 7.533, 5.918], [9.605, 1.288, 6.922], [10.063, 10.273, 6.541], [5.532, 0.219, 9.508], [0.107, 3.94, 6.203], [7.954, 8.522, 6.064], [10.096, 2.412, 5.814], [6.876, 7.032, 12.118], [10.259, 3.453, 18.034], [5.872, 9.208, 19.955], [1.985, 4.087, 21.805], [8.705, 0.586, 23.187], [4.212, 2.694, 19.471], [4.704, 7.591, 21.612], [3.458, 0.588, 23.197], [6.119, 2.337, 22.087], [5.405, 0.56, 13.516], [7.019, 7.598, 19.377], [7.082, 10.24, 16.683], [9.956, 4.09, 21.601], [6.06, 2.745, 19.917], [9.955, 0.589, 21.605], [4.754, 2.341, 23.563], [3.806, 0.693, 19.049], [4.704, 0.592, 21.609], [0.872, 5.838, 22.087], [7.337, 4.145, 14.585], [7.793, 0.569, 11.546], [10.238, 0.789, 18.481], [9.953, 7.589, 21.602], [1.984, 7.59, 21.807], [9.895, 1.76, 15.935], [10.002, 2.34, 23.561], [7.562, 9.339, 23.611], [7.562, 5.834, 23.616], [10.202, 7.61, 19.354], [6.119, 9.338, 22.089], [3.099, 6.626, 11.941], [0.888, 9.309, 19.973], [2.312, 2.338, 23.622], [4.621, 9.304, 18.3], [8.608, 0.599, 19.807], [0.83, 5.942, 19.923], [2.313, 9.338, 23.622], [4.989, 9.972, 16.362], [3.457, 7.588, 23.199], [7.234, 0.588, 21.795], [4.704, 4.095, 21.611], [1.984, 0.588, 21.809], [8.621, 8.912, 19.613], [0.872, 2.338, 22.09], [1.763, 2.314, 19.944], [3.774, 5.676, 17.592], [3.317, 4.555, 19.317], [10.004, 9.334, 23.561], [8.708, 7.584, 23.188], [7.75, 4.256, 19.551], [7.561, 2.335, 23.61], [1.798, 0.334, 19.048], [1.307, 4.17, 19.232], [0.871, 9.337, 22.09], [6.256, 3.656, 16.149], [7.234, 4.088, 21.797], [8.667, 6.226, 19.214], [4.321, 3.079, 17.456], [2.214, 3.789, 14.974], [7.231, 7.586, 21.803], [3.457, 4.088, 23.198], [10.003, 5.835, 23.558], [8.707, 4.085, 23.186], [8.63, 2.504, 20.032], [1.549, 6.292, 13.938], [4.754, 5.839, 23.573], [1.969, 4.426, 17.287], [2.311, 5.838, 23.618], [1.023, 5.285, 15.557], [6.638, 8.496, 17.602], [6.313, 5.742, 19.969], [4.756, 9.34, 23.568], [6.117, 5.836, 22.094], [4.861, 0.786, 15.203], [1.717, 8.307, 16.671], [4.051, 0.695, 12.361], [4.373, 7.346, 18.389], [2.435, 6.685, 16.395], [0.269, 7.739, 17.479], [6.98, 1.406, 12.804], [4.642, 4.668, 13.111], [7.363, 0.661, 18.313], [1.826, 9.099, 15.143], [2.813, 2.881, 16.476], [8.69, 9.976, 15.643], [2.385, 2.318, 13.814], [7.307, 4.043, 17.674], [3.428, 1.753, 15.198], [1.149, 6.614, 12.106], [2.561, 9.364, 17.823], [4.017, 6.348, 13.64], [1.66, 1.744, 17.289], [9.735, 5.16, 14.725], [8.227, 1.46, 13.984]]}, "run_times": ["melt and quench of 2 cells with the learned potential PET-MAD, 64 runs (165 atoms): 1,908 to 4,987 s each on 4 vCPUs (AMD EPYC, Intel Xeon).", "r²SCAN relaxation, 128 runs (165 atoms): 108 to 736 s each on 16 vCPUs (AMD EPYC, Intel Xeon).", "HSE06 single point, 4 runs (165 atoms): 373 to 729 s each on 16 vCPUs (AMD EPYC, Intel Xeon)."]}